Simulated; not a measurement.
{"formula": "FePdO4", "space_group": "I4_1md", "property": "magnetic ordering temperature, exchange couplings and magnons", "method": {"name": "r²SCAN linear response, with a classical Monte Carlo", "program": "The DFT code and UppASD 6.0.2"}, "notes": ["These values belong to the calculated collinear order, which may well not be the real one, and another order would have others.", "The spins are turned slightly, with all the electrons free to relax, and the energy is mapped on E = −Σ J e·e over pairs of unit vectors, so a positive J favours parallel spins.", "The response leaves out the U with which the crystal was relaxed.", "The model leaves out anisotropy, which can hold a collinear order against a small gain.", "The Curie–Weiss temperature is much rougher than an ordering temperature, and can have the wrong sign where couplings compete.", "A coupling's neighbours are the number of such pairs that an atom of its first site has, on average.", "An element's sites are numbered as they come in the structure.", "The remaining notes are on the crystal's structure and ground state.", "r²SCAN+U can choose the wrong magnetic order, or give one to a crystal that really has none."], "caution": "Some of these results are doubtful; see the notes after them.", "values": {"curie_temperature_K": null, "mean_field_temperature_K": null, "curie_weiss_temperature_K": 302, "model_keeps_the_order": false, "magnon_bandwidth_meV": null, "mean_spins_with_what_they_induce_μB": {"Fe": 4.0}, "chief_couplings": [{"pair": "Fe–Fe", "distance_Å": 3.53, "neighbours": 4, "J_meV": 18.9}, {"pair": "Fe–Fe", "distance_Å": 5.43, "neighbours": 8, "J_meV": -0.7}, {"pair": "Fe–Fe", "distance_Å": 6.06, "neighbours": 2, "J_meV": -3.9}, {"pair": "Fe–Fe", "distance_Å": 6.38, "neighbours": 2, "J_meV": 10.2}, {"pair": "Fe–Fe", "distance_Å": 6.38, "neighbours": 2, "J_meV": 5.9}, {"pair": "Fe–Fe", "distance_Å": 8.8, "neighbours": 4, "J_meV": -1.4}, {"pair": "Fe–Fe", "distance_Å": 8.8, "neighbours": 4, "J_meV": 0.2}, {"pair": "Fe–Fe", "distance_Å": 9.69, "neighbours": 4, "J_meV": -2.5}]}, "structure": {"cell": {"a": 6.378, "c": 6.06}, "sites": [["Fe", "4a", 0, 0, 0], ["Pd", "4a", 0, 0, 0.4964], ["O", "8b", 0, 0.1914, 0.7552], ["O", "8b", 0, 0.1921, 0.2384]], "relaxed_in": "r²SCAN+U (U = 2.5 eV on Fe)", "starting_structure": "a calculated one from the Alexandria database"}, "ground_state": {"method": "r²SCAN+U", "program": "dft", "energy_above_hull_meV_per_atom": 95, "magnetic_order": "ferromagnetic"}, "notes_on_the_results": {"notes": ["An oxide or a halide without a gap is often a false metal, whose couplings can be far from the real crystal's.", "In this calculation it is a metal. The moments on Pd (0.17 μB), O1 (0.14 μB) and O2 (0.11 μB) count as induced, and not as spins. Induced moments are by Hirshfeld's partitioning.", "All of one atom's couplings add up to: Fe +78.1 meV. The model fades them out between 12 and 24 Å, and each sum is of the faded ones, though the chief couplings are given whole.", "Cooled in UppASD, the model ends in a spiral with a period of about 14 Å, 7.0 meV per spin below this order. That gain is 15.3% of the cooled state's energy. In that state the Fe–Fe pairs at 3.53 Å that are parallel in this order have a mean cosine of +0.77, and the Fe–Fe pairs at 6.06 Å that are parallel in this order have a mean cosine of −0.94.", "In a classical Monte Carlo (UppASD) the cooled state orders at 222 K, against 354 K in mean field. Since that state isn't the collinear order that was calculated, neither of its temperatures is given as a value. Couplings from small turns may not hold so far from the calculated order, so they suggest only that turning some spins would lower it.", "The response is on a k-mesh of 729 points, with a smearing of 0.1 eV.", "A metal's distant couplings converge slowly. In our test on 142 metals of up to 16 atoms, by the force theorem, a k-mesh 1.5 times as fine, with the couplings faded out by 36 Å, changed the mean-field temperature by a median 1%. It changed those stiffnesses and magnon speeds that we would give as values by a median 3%, and one in ten by over 14%, and it reversed the order's stability against small turns in 9 of the metals.", "The remaining notes are on the crystal's structure and ground state.", "The crystal comes out as a metal with its U, which suits insulators: a U favours moments, and an order of charges or orbitals that would open a gap can be missed."]}, "run_times": {"this_property": ["r²SCAN single point (12 atoms, 5×5×5 k-mesh, spin-polarised, light settings): 74 s on 4 vCPUs (AMD EPYC).", "r²SCAN single point with exchange couplings (12 atoms, 9×9×9 k-mesh, spin-polarised): 5.2 min on 8 vCPUs (Intel Xeon).", "UppASD, classical Heisenberg Monte Carlo temperature scan with the model's ground state (2 spins and 978 couplings per cell, supercells of some thousands of spins): 21 min on 2 vCPUs (AMD EPYC).", "Together these used 89 vCPU-minutes."]}}